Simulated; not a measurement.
{"formula": "Ba2CrZrO6", "space_group": "I4/mmm", "property": "refractive index and optical absorption", "method": {"name": "r²SCAN+U by independent particles, moved to HSE06's gap, without excitons, local fields, phonons or spin–orbit coupling", "program": "dft", "known_error": "We have no test on magnets, and in our tests on 54 other crystals with direct gaps over 1.2 eV, it missed the refractive index measured below the gap by 3% on average."}, "notes": ["HSE06 can hold up moments and open a false gap in a compound that is really a metal, as many with one d electron or a mixed valence are.", "The onsets share the error of HSE06's gap. In our tests on 44 magnetic insulators of 3d metals, HSE06 missed the measured gap, mostly an edge of absorption, by 0.7 eV on average, and was usually too wide.", "The remaining notes are on the crystal's structure and ground state.", "r²SCAN+U can choose the wrong magnetic order, or give one to a crystal that really has none.", "With a U, an order of the d orbitals can distort a crystal far more than it really does."], "caution": "Some of these results are doubtful; see the notes after them.", "structure": {"cell": {"a": 5.701, "c": 8.201}, "sites": [["Ba", "4d", 0, 0.5, 0.25], ["Cr", "2a", 0, 0, 0], ["Zr", "2b", 0, 0, 0.5], ["O", "4e", 0, 0, 0.2454], ["O", "8h", 0.2379, 0.2379, 0]], "relaxed_in": "r²SCAN+U (U = 1 eV on Cr)", "starting_structure": "a calculated one from the Alexandria database"}, "values": {"refractive_index_at_long_wavelengths": 2.23, "electronic_permittivity": 4.98, "refractive_index_at_589_nm": 2.36, "refractive_index_at_589_nm_by_polarisation": {"across c": 2.44, "along c": 2.2}, "abbe_number": null, "onset_of_direct_absorption_at_1_per_μm_eV": 2.42, "onset_above_band_gap_eV": 0.63, "onset_of_direct_absorption_at_10_per_μm_eV": 3.34, "direct_absorption_at_589_nm_per_μm": 0.043, "efficiency_of_an_ideal_solar_cell_0.5_μm_thick_by_direct_absorption_percent": 10.6}, "ground_state": {"method": "r²SCAN+U", "program": "dft", "energy_above_hull_meV_per_atom": 46, "magnetic_order": "antiferromagnetic"}, "notes_on_the_results": {"notes": ["Every transition is moved up by 1.46 eV, which makes the least direct gap 1.79 eV, as in HSE06. That is also its band gap.", "The transition across r²SCAN+U's least direct gap is forbidden or nearly so: its Kane energy 2|p|²/m is under 0.01 eV. The first transition at that point whose mean Kane energy is 1 eV or more lies 2.54 eV higher.", "Direct absorption that is under 1 per μm, but can still matter in a thick piece, begins at the least direct gap of 1.79 eV.", "Some polarisation reaches 1 per μm at 2.40 eV, and at 3.57 eV all of them do, a spread of 1.17 eV. By axis, it is first reached at 2.40 eV across c and 3.57 eV along c.", "Up to 9 eV, the mean ε₂, smoothed by 0.1 eV, has peaks of 2.5 at 3.6 eV, 3.7 at 5.1 eV, 4.3 at 6.3 eV and 6.7 at 7.8 eV.", "Light of 589 nm lies above the direct gap, so the index there is the real part of a complex one, which we haven't tested and which can change fast with the wavelength. The mean index rises by 0.1637 from 656 to 486 nm, for an Abbe number of 8.3, which doesn't count, since the crystal absorbs at or near those wavelengths.", "Sunlight (AM1.5G) offers 20.0 mA/cm² above the band gap of 1.79 eV, of which a film 500 nm thick on a mirror, with no reflection at its front, absorbs 7.9. With only the radiative loss of a perfect absorber with that gap, a film's efficiency would be 10.6%. That is as uncertain as the absorption near the edge.", "The shift exceeds the gap that it corrects, so the strength of the absorption near the edge is uncertain. Where that absorption is strong, the index is uncertain too, even at long wavelengths. In a magnet one shift for all transitions is crude, and those within an ion's own shell, which colour many such crystals, are missing.", "The remaining notes are on the crystal's structure and ground state.", "The crystal's structure is within 0.1 Å of space group Fm-3m.", "The crystal's relaxation began in space group Fm-3m with 10 atoms in the primitive cell, and didn't keep that symmetry.", "The pattern of the opposed spins is in doubt, since the order that was lowest in rougher runs seems to lack a change of structure by which the ground state gained.", "Against the structure on which the magnetic orders were first compared, the lowest one's relaxation strains the crystal by up to 1.2% and shifts atoms by up to 0.04 Å.", "In our tests on oxides of tetravalent or pentavalent Cr, so narrow a gap in r²SCAN with a U was typically a quarter of HSE06's. So it may be several times too narrow, though the only one that we could set against measurement was too wide."]}, "run_times": {"this_property": ["HSE06 single point with band energies (20 atoms, 32 k-points, bands at 1 k-point, spin-polarised): 27 s on 16 vCPUs (AMD EPYC).", "r²SCAN+U single point with independent-particle optics, 2 runs (20 atoms, 200 k-points, spin-polarised): 67 s (1 k-point for the optics, 64 empty bands) and 29 min (99 empty bands, k·p interpolation between the k-points) on 16 vCPUs (AMD EPYC).", "Together these used 8.3 vCPU-hours."]}}